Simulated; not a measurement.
{"formula": "Hf4Ru3Rh", "space_group": "Pmmm", "property": "electric field gradients and quadrupole couplings", "method": {"name": "r²SCAN", "program": "dft", "known_error": "In our tests on 74 crystals, 83 quadrupole couplings of various elements lay typically 10% from the measured ones, and within 25% four times in five, though small ones can be far off."}, "notes": ["The gradients are for atoms at rest. Vzz is the tensor's principal value of largest size. A coupling is the size of eQVzz/h, for the isotope's tabulated quadrupole moment Q (Stone, IAEA, INDC(NDS)-0833, 2021). A site's number counts its element's sites in the structure's order.", "Spin–orbit coupling is left out, which can move the gradients at and beside Hf. In our tests it moved some heavy elements' by next to nothing, and Bi's in Bi₂Se₃ by over half."], "caution": "Some of these results are doubtful; see the notes after them.", "structure": {"cell": {"a": 3.247, "b": 4.567, "c": 9.13}, "sites": [["Hf", "1a", 0, 0, 0], ["Hf", "1c", 0, 0, 0.5], ["Hf", "2r", 0, 0.5, 0.2481], ["Ru", "1f", 0.5, 0.5, 0], ["Ru", "2s", 0.5, 0, 0.2509], ["Rh", "1h", 0.5, 0.5, 0.5]], "relaxed_in": "r²SCAN", "starting_structure": "a calculated one from the Alexandria database"}, "values": {"sites": {"Hf1": {"Vzz_1e21_V_per_m2": 0.98, "asymmetry": 0.14, "Vzz_axis": "along a", "isotope": "177Hf", "quadrupole_coupling_size_MHz": 79.9, "highest_NQR_line_MHz": 17.1}, "Hf2": {"Vzz_1e21_V_per_m2": 4.66, "asymmetry": 0.04, "Vzz_axis": "along b", "isotope": "177Hf", "quadrupole_coupling_size_MHz": 380, "highest_NQR_line_MHz": 81.4}, "Hf3": {"Vzz_1e21_V_per_m2": 2.19, "asymmetry": 0.43, "Vzz_axis": "along c", "isotope": "177Hf", "quadrupole_coupling_size_MHz": 179, "highest_NQR_line_MHz": 37.5}, "Ru1": {"Vzz_1e21_V_per_m2": 0.8, "asymmetry": 0.64, "isotope": "101Ru", "quadrupole_coupling_size_MHz": 8.91, "highest_NQR_line_MHz": 2.5}, "Ru2": {"Vzz_1e21_V_per_m2": -0.63, "asymmetry": 0.32, "isotope": "101Ru", "quadrupole_coupling_size_MHz": 6.99, "highest_NQR_line_MHz": 2.05}, "Rh": {"Vzz_1e21_V_per_m2": 0.98, "asymmetry": 0.56}}}, "ground_state": {"method": "r²SCAN", "program": "dft", "energy_above_hull_meV_per_atom": 24, "magnetic_order": "none"}, "notes_on_the_results": {"notes": ["At Hf1, a coarser mesh of k-points changes the gradient by 14%.", "At Hf3, a coarser mesh of k-points changes the gradient by 7%.", "At Ru1, Ru2 and Rh, a coarser mesh of k-points may change the gradient by up to a quarter, or by 0.04 × 10²¹ V/m² where it is small."]}, "run_times": {"this_property": ["r²SCAN single point with electric field gradients, 2 runs (8 atoms): 11 s (1,300 k-points) and 20 s (2,808 k-points) on 16 vCPUs (AMD EPYC)."]}}